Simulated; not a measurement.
{"material": "amorphous SiO₂/largely crystalline HfO₂ with an oxide layer of 50% Eu and 50% Nb", "family": "dipole layers between amorphous silica and largely crystalline hafnia", "design": {"dopant": "Eu", "codopant": "Nb", "share": 50}, "added_cations_1e14_per_cm2": {"Eu": 3.63, "Nb": 3.63}, "method": "Learned potentials made this structure. NEP89 quenched the two films, and PET-MAD relaxed them, and then, with every mass set to 25 u, melted the middle of the stack at 5000 K, held it at 3200 K for 4.5 ps, cooled it to 1400 K in 9 ps and then to 100 K, and relaxed it. r²SCAN in VASP at 420 eV (PAW, Γ point, dipole correction) then relaxed it for up to 12 steps, towards 0.12 eV/Å. Atoms tagged 0 stayed where the potentials put them, and those tagged 2 moved as one body. A threshold shift is the vacuum step of a blank, which is the same stack with a layer of HfO₂, less this stack's. The learned potential is poor for open 4f shells, so it melted Y in place of Eu, and only the DFT relaxation tells the two apart. There Eu is trivalent, with its 4f electrons held in the core, so their levels are left out of the gap. Our DFT code has no PAW file of Eu, Gd or Yb with 4f in the core, so VASP calculated these cells. The undoped ones are our DFT code's.", "check_against_measurements": "This method missed its check: for six elements, differences between mean shifts were 0.32 V off, where 0.25 was allowed and predicting no change gives 0.44. That supports a large change's direction, and not its size. The other quantities are unchecked. No measured shift was compared for Eu. No measured shift was compared for Nb.", "limits": "There is no silicon channel, gate metal or fixed charge, and the layer was put at the interface by hand. The potentials have no explicit long-range electrostatics. PET-MAD's energies favour large dipoles more than r²SCAN's do, so it probably exaggerates differences between layers. The slab's free faces can set its gap. The melt's height is fixed by an assumed volume for each oxide, which the added thickness mostly repeats.", "note": "This is one small glass. Its step scatters from glass to glass by 0.6 to 1.2 V, depending on the layer, so only the mean of many is a prediction. A state's shares are of its weight inside VASP's PAW spheres, and another division would give other shares.", "zero_of_the_shifts": "The blank only adds HfO₂ to HfO₂, which should shift nothing, yet its vacuum step lies 0.26 ± 0.05 V from that of the stack with no layer, for an unknown cause. So the zero of these shifts is unsure by about that much, and those from the blank were mostly more negative than the measured ones. This layer's mean shift is negative from the blank and positive from the stack with no layer, so the calculation doesn't show which way it moves a threshold.", "threshold_shift_of_all_cells_V": {"mean": -0.213, "standard_error": 0.067, "cells": 127, "mean_from_the_stack_with_no_layer": 0.052}, "r2SCAN": {"vacuum_step_hafnia_less_silica_eV": -3.224, "slab_gap_eV": 2.272, "highest_filled_state_shares": {"O": 0.95, "Si": 0.0, "Hf": 0.01, "Eu": 0.05, "Nb": 0.0}, "lowest_empty_state_shares": {"O": 0.14, "Si": 0.0, "Hf": 0.06, "Eu": 0.01, "Nb": 0.79}, "threshold_shift_V": 1.724, "largest_force_left_eV_per_angstrom": 0.117, "dopants": {"Eu": {"effective_coordination_number": 5.03, "oxygen_bond_angstrom": 2.265, "share_of_its_oxygens_on_Si": 0.3, "share_of_its_oxygens_on_Hf": 0.55}, "Nb": {"effective_coordination_number": 4.66, "oxygen_bond_angstrom": 1.94, "share_of_its_oxygens_on_Si": 0.0, "share_of_its_oxygens_on_Hf": 0.59}}, "Si_O_Si_bridges": 43, "oxygens_on_one_Si": 10, "O_O_bonds": 0}, "structure_from_the_learned_potentials": {"cell_angstrom": [10.5, 10.5, 30.0], "elements": "O Si O O O O Si O O O Si O O O Si O O Si O Si O Si O O O Si O Si Si O Si Si O O O O Si O O O O O Si O O O O O Si Si Si Si O O O O O O O O Si O O Si Si Si O O Si O Si O O Hf O Hf Hf Hf Hf O Hf O Hf Hf O O Hf O Hf O Hf O Hf O O Hf O O O Hf O Hf O O O O O O O O O O Hf O O O O O O O O O O O Hf Hf Hf O Hf O O Hf O O O O Hf O Hf O Hf O O O O O O O Eu O O O Nb Nb Eu Eu Nb O O O O Eu O Nb O O O O", "tags": "010100001001101001000101011101000010001111011110110101011011111010010011112211221221121212112222111112212221122121222111122212211112121112222121111111111111111111111111", "positions_angstrom": [[2.121, 7.28, 5.409], [6.239, 9.323, 9.997], [10.264, 1.556, 8.144], [7.937, 6.937, 12.696], [2.691, 8.242, 7.898], [8.355, 8.876, 6.964], [4.831, 10.38, 6.293], [0.05, 10.174, 6.183], [6.742, 1.674, 12.416], [6.27, 8.581, 8.532], [0.687, 0.964, 6.92], [2.134, 9.182, 11.38], [1.422, 2.462, 10.106], [10.127, 7.461, 5.78], [1.148, 7.899, 11.459], [0.096, 8.623, 8.196], [5.405, 4.219, 6.559], [5.156, 4.806, 10.231], [1.073, 3.748, 7.749], [0.381, 2.865, 8.903], [3.674, 9.359, 5.714], [9.057, 3.361, 10.954], [3.021, 3.514, 5.886], [7.546, 8.766, 10.822], [0.8, 4.905, 5.425], [5.651, 0.628, 16.647], [7.204, 0.212, 16.98], [4.901, 4.332, 13.721], [0.868, 6.426, 5.993], [4.456, 2.991, 12.963], [1.425, 3.586, 6.174], [3.498, 0.993, 8.515], [4.831, 1.484, 5.819], [4.603, 10.494, 7.885], [6.245, 0.479, 10.061], [6.742, 6.724, 6.802], [9.913, 8.779, 6.734], [4.023, 2.496, 8.117], [3.365, 0.593, 10.066], [1.733, 4.188, 12.149], [8.021, 2.327, 10.303], [8.414, 4.554, 11.804], [6.857, 8.356, 7.046], [3.618, 5.161, 10.678], [1.842, 6.741, 12.383], [9.835, 3.873, 9.624], [6.152, 5.7, 11.154], [1.055, 6.288, 7.612], [2.782, 5.411, 12.066], [7.246, 5.53, 12.321], [1.317, 7.613, 8.501], [8.45, 8.401, 12.148], [0.813, 2.128, 5.771], [10.097, 8.228, 11.839], [2.126, 0.716, 7.663], [4.154, 10.417, 12.548], [1.956, 1.64, 12.705], [6.137, 9.443, 6.05], [5.592, 3.214, 10.383], [1.258, 7.183, 10.016], [3.597, 9.876, 11.144], [10.12, 2.631, 11.952], [3.955, 5.532, 13.189], [5.452, 5.758, 7.172], [6.55, 1.902, 10.835], [3.242, 7.932, 6.381], [4.287, 6.706, 6.565], [4.77, 8.886, 10.584], [4.372, 2.923, 6.574], [5.309, 5.519, 8.779], [1.245, 2.691, 11.736], [2.567, 2.364, 15.293], [5.528, 0.991, 15.074], [6.009, 8.421, 20.506], [2.514, 3.366, 22.57], [4.264, 4.78, 23.056], [5.982, 3.083, 20.566], [9.502, 2.975, 20.387], [4.264, 10.027, 23.069], [6.018, 5.892, 22.775], [4.131, 0.385, 19.085], [9.513, 3.362, 22.574], [0.764, 4.778, 23.056], [4.207, 5.745, 19.25], [0.769, 9.731, 20.878], [2.514, 0.64, 22.773], [2.504, 8.31, 20.491], [4.263, 8.653, 24.541], [0.736, 0.443, 19.171], [7.76, 3.405, 24.528], [3.689, 1.366, 13.763], [4.672, 4.011, 15.283], [9.515, 2.111, 24.158], [2.513, 8.614, 22.586], [4.26, 3.408, 24.527], [0.765, 10.026, 23.069], [0.697, 5.614, 17.147], [6.012, 9.946, 19.191], [2.451, 1.607, 18.898], [0.773, 5.723, 19.278], [0.732, 4.449, 20.892], [7.766, 4.778, 23.059], [0.764, 6.212, 24.587], [4.137, 9.781, 20.891], [4.264, 0.969, 24.586], [6.011, 3.368, 22.572], [6.012, 8.615, 22.586], [9.434, 5.156, 15.192], [7.719, 7.219, 20.779], [0.765, 0.968, 24.588], [0.767, 3.406, 24.526], [9.412, 6.71, 19.091], [2.514, 7.359, 24.165], [4.281, 7.278, 20.688], [7.77, 6.212, 24.589], [9.514, 0.635, 22.778], [6.016, 0.64, 22.775], [2.485, 6.897, 18.917], [7.571, 1.932, 20.216], [9.539, 9.508, 18.887], [0.727, 1.924, 20.685], [9.515, 5.89, 22.771], [9.512, 8.611, 22.584], [4.264, 6.213, 24.585], [7.932, 0.255, 18.933], [7.763, 10.025, 23.071], [6.014, 2.116, 24.156], [0.764, 7.192, 20.728], [2.49, 3.015, 20.442], [4.377, 1.936, 20.458], [0.422, 2.978, 16.522], [2.515, 2.116, 24.155], [4.204, 4.461, 20.916], [2.513, 5.892, 22.771], [7.997, 2.907, 16.239], [5.298, 1.868, 17.722], [9.501, 8.296, 20.511], [7.764, 0.967, 24.591], [9.516, 7.358, 24.165], [0.764, 8.653, 24.541], [6.016, 7.361, 24.167], [6.094, 6.898, 18.997], [7.759, 8.652, 24.542], [7.862, 4.509, 20.85], [4.332, 5.348, 17.342], [0.822, 8.022, 15.586], [8.22, 9.499, 13.281], [4.416, 10.105, 17.075], [6.061, 3.974, 16.871], [1.999, 5.39, 14.873], [6.051, 4.38, 19.083], [9.686, 4.186, 18.792], [9.345, 4.006, 16.727], [7.671, 5.811, 19.308], [7.711, 0.847, 14.08], [2.666, 4.131, 16.523], [0.528, 6.244, 15.375], [2.446, 4.341, 18.932], [2.284, 10.422, 14.855], [7.826, 5.31, 17.434], [9.891, 1.187, 14.586], [2.406, 9.154, 16.568], [6.469, 4.821, 13.588], [0.969, 1.237, 15.446], [9.553, 1.554, 18.833], [2.48, 9.556, 18.854], [0.9, 0.205, 17.057], [7.868, 9.74, 20.887]]}, "structure_after_r2SCAN": {"cell_angstrom": [10.5, 10.5, 30.0], "elements": "O Si O O O O Si O O O Si O O O Si O O Si O Si O Si O O O Si O Si Si O Si Si O O O O Si O O O O O Si O O O O O Si Si Si Si O O O O O O O O Si O O Si Si Si O O Si O Si O O Hf O Hf Hf Hf Hf O Hf O Hf Hf O O Hf O Hf O Hf O Hf O O Hf O O O Hf O Hf O O O O O O O O O O Hf O O O O O O O O O O O Hf Hf Hf O Hf O O Hf O O O O Hf O Hf O Hf O O O O O O O Eu O O O Nb Nb Eu Eu Nb O O O O Eu O Nb O O O O", "tags": "010100001001101001000101011101000010001111011110110101011011111010010011112211221221121212112222111112212221122121222111122212211112121112222121111111111111111111111111", "positions_angstrom": [[2.121, 7.28, 5.409], [6.216, 9.34, 9.978], [10.264, 1.556, 8.144], [7.889, 6.938, 12.66], [2.691, 8.242, 7.898], [8.355, 8.876, 6.964], [4.831, 10.38, 6.293], [0.05, 10.174, 6.183], [6.722, 1.694, 12.372], [6.27, 8.581, 8.532], [0.687, 0.964, 6.92], [2.127, 9.18, 11.416], [1.407, 2.464, 10.117], [10.127, 7.461, 5.78], [1.112, 7.917, 11.449], [0.096, 8.623, 8.196], [5.405, 4.219, 6.559], [5.083, 4.802, 10.214], [1.073, 3.748, 7.749], [0.381, 2.865, 8.903], [3.674, 9.359, 5.714], [8.999, 3.375, 10.917], [3.021, 3.514, 5.886], [7.523, 8.803, 10.818], [0.8, 4.905, 5.425], [5.51, 0.798, 16.74], [7.054, 0.378, 17.106], [4.822, 4.379, 13.731], [0.868, 6.426, 5.993], [4.427, 2.989, 13.04], [1.425, 3.586, 6.174], [3.498, 0.993, 8.515], [4.831, 1.484, 5.819], [4.603, 10.494, 7.885], [6.21, 0.492, 10.035], [6.742, 6.724, 6.802], [9.913, 8.779, 6.734], [4.023, 2.496, 8.117], [3.348, 0.594, 10.068], [1.655, 4.183, 12.178], [7.939, 2.393, 10.23], [8.35, 4.542, 11.811], [6.857, 8.356, 7.046], [3.537, 5.155, 10.655], [1.759, 6.737, 12.374], [9.829, 3.882, 9.62], [6.061, 5.669, 11.185], [1.055, 6.288, 7.612], [2.693, 5.411, 12.035], [7.184, 5.527, 12.322], [1.317, 7.613, 8.501], [8.415, 8.406, 12.129], [0.813, 2.128, 5.771], [10.059, 8.242, 11.828], [2.126, 0.716, 7.663], [4.106, 10.473, 12.561], [1.878, 1.639, 12.712], [6.137, 9.443, 6.05], [5.49, 3.207, 10.392], [1.251, 7.199, 10.019], [3.579, 9.892, 11.153], [10.044, 2.611, 11.913], [3.855, 5.538, 13.165], [5.452, 5.758, 7.172], [6.493, 1.924, 10.79], [3.242, 7.932, 6.381], [4.287, 6.706, 6.565], [4.763, 8.904, 10.61], [4.372, 2.923, 6.574], [5.309, 5.519, 8.779], [1.173, 2.688, 11.728], [2.429, 2.53, 15.223], [5.382, 1.094, 15.156], [5.846, 8.603, 20.563], [2.362, 3.508, 22.618], [4.112, 4.923, 23.104], [5.827, 3.281, 20.612], [9.362, 3.143, 20.456], [4.112, 10.17, 23.118], [5.867, 6.035, 22.824], [3.984, 0.58, 19.174], [9.361, 3.505, 22.622], [0.612, 4.92, 23.104], [4.045, 5.933, 19.288], [0.617, 9.904, 20.949], [2.362, 0.783, 22.822], [2.35, 8.482, 20.549], [4.111, 8.796, 24.59], [0.596, 0.629, 19.235], [7.608, 3.547, 24.577], [3.572, 1.387, 13.773], [4.528, 4.173, 15.307], [9.363, 2.254, 24.206], [2.361, 8.757, 22.634], [4.109, 3.551, 24.575], [0.613, 10.168, 23.118], [0.489, 5.789, 17.199], [5.866, 10.164, 19.319], [2.309, 1.801, 18.985], [0.626, 5.904, 19.329], [0.597, 4.631, 20.962], [7.614, 4.92, 23.108], [0.612, 6.355, 24.635], [3.989, 9.947, 20.975], [4.113, 1.112, 24.635], [5.859, 3.51, 22.62], [5.86, 8.758, 22.635], [9.332, 5.224, 15.2], [7.561, 7.429, 20.842], [0.613, 1.11, 24.636], [0.615, 3.549, 24.575], [9.285, 6.901, 19.192], [2.363, 7.502, 24.214], [4.121, 7.454, 20.725], [7.618, 6.354, 24.638], [9.362, 0.777, 22.827], [5.864, 0.783, 22.824], [2.324, 7.109, 18.936], [7.408, 2.134, 20.27], [9.385, 9.697, 18.976], [0.591, 2.112, 20.746], [9.364, 6.033, 22.82], [9.36, 8.754, 22.633], [4.112, 6.356, 24.634], [7.786, 0.445, 19.028], [7.611, 10.168, 23.12], [5.863, 2.258, 24.205], [0.631, 7.366, 20.781], [2.342, 3.206, 20.498], [4.233, 2.134, 20.522], [0.357, 3.078, 16.635], [2.363, 2.259, 24.204], [4.063, 4.645, 20.983], [2.361, 6.035, 22.819], [7.923, 3.028, 16.4], [5.153, 2.058, 17.794], [9.364, 8.474, 20.571], [7.613, 1.109, 24.64], [9.364, 7.501, 24.214], [0.613, 8.796, 24.59], [5.864, 7.504, 24.215], [5.93, 7.13, 19.036], [7.608, 8.795, 24.591], [7.699, 4.677, 20.922], [4.208, 5.586, 17.394], [0.509, 8.256, 15.699], [8.189, 9.466, 13.307], [4.29, 10.283, 17.22], [5.974, 4.164, 16.876], [1.954, 5.775, 14.98], [5.88, 4.592, 19.14], [9.589, 4.363, 18.896], [9.292, 4.158, 16.814], [7.505, 6.012, 19.364], [7.623, 0.85, 14.09], [2.536, 4.313, 16.534], [0.339, 6.468, 15.38], [2.318, 4.554, 19.011], [2.256, 10.516, 14.97], [7.742, 5.53, 17.496], [9.804, 1.307, 14.625], [2.302, 9.186, 16.696], [6.398, 4.867, 13.624], [0.892, 1.356, 15.502], [9.408, 1.728, 18.937], [2.346, 9.761, 18.97], [0.799, 0.341, 17.165], [7.727, 9.921, 20.967]]}, "run_times": ["melt and quench of 2 cells with the learned potential PET-MAD, 64 runs (168 atoms): 2,501 to 6,194 s each on 4 vCPUs (AMD EPYC, Intel Xeon).", "r²SCAN relaxation in VASP, 128 runs (168 atoms): 1,434 to 18,487 s each on 16 vCPUs (AMD EPYC, Intel Xeon).", "HSE06 single point in VASP, 4 runs (168 atoms): 1,682 to 2,807 s each on 16 vCPUs (AMD EPYC, Intel Xeon)."]}